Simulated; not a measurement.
{"formula": "AgF2", "space_group": "Cmce", "property": "dielectric response", "method": {"name": "PBEsol+U (U = 5 eV on Ag) perturbation theory, at 0 K, in its magnetic order and averaged over that order's domains", "program": "dft", "known_error": "In our tests of PBEsol on magnetic insulators, nearly all with a U, the electronic permittivity was typically 17% above the measured one (17 crystals, whose mean errors ran from 5 to 40%), and the static one typically 15% off, mostly too high, and at worst by about 43% (19, many measured at room temperature), but no tested crystal had a moment on a 4d or 5d metal."}, "notes": ["The indices and the reflectance, at normal incidence, hold well below the gap and above the vibrations, and the polarisability is by Clausius and Mossotti's relation. A single permittivity is a mean over directions, and the single index and the reflectance follow from the mean electronic permittivity. The principal indices are listed lowest first, and the birefringence is their spread.", "Tensors have x along a and y in the plane of a and b, and a Born tensor is that of the atom at its site's listed position, with a row for each direction of the field.", "The listed frequencies are harmonic, at Γ and transverse, with each degenerate set given once. Stability away from Γ wasn't calculated.", "The remaining notes are on the crystal's structure and ground state.", "r²SCAN can choose the wrong magnetic order, or give one to a crystal that really has none."], "caution": "Some of these results are doubtful; see the notes after them.", "values": {"static_permittivity": 8.49, "electronic_permittivity": 4.85, "ionic_permittivity": 3.64, "refractive_index": 2.2, "principal_refractive_indices": [1.743, 2.363, 2.433], "birefringence": 0.69, "reflectance_below_the_gap": 0.141, "electronic_polarisability_Å3_per_formula_unit": 5.6, "static_permittivity_tensor": [[8.32, 0, 0], [0, 7.61, 0], [0, 0, 9.54]], "electronic_permittivity_tensor": [[5.92, 0, 0], [0, 3.04, 0], [0, 0, 5.58]], "born_charges_e": [{"site": "Ag", "mean": 2.37, "tensor": [[2.69, 0, 0], [0, 1.82, 0.19], [0, 0.8, 2.61]]}, {"site": "F", "mean": -1.19, "tensor": [[-1.34, 0, -0.78], [0, -0.91, 0], [-0.74, 0, -1.3]]}], "infrared_active_frequencies_cm-1": [82, 119, 139, 189, 294, 424, 436], "permittivity_that_each_adds": [0.32, 1.18, 0.11, 0.46, 0.34, 0.69, 0.53], "other_optical_frequencies_cm-1": [96, 156, 210, 213, 244, 302, 315, 430], "highest_polar_longitudinal_frequency_cm-1": 498}, "structure": {"cell": {"a": 5.653, "b": 5.722, "c": 5.173}, "sites": [["Ag", "4a", 0, 0, 0], ["F", "8e", 0.25, 0.1473, 0.25]], "relaxed_in": "r²SCAN", "starting_structure": "a calculated one from the Materials Project"}, "ground_state": {"method": "r²SCAN", "program": "dft", "energy_above_hull_meV_per_atom": 0, "magnetic_order": "antiferromagnetic"}, "notes_on_the_results": {"notes": ["Perturbation theory here doesn't take r²SCAN with spin, so the crystal was relaxed again in PBEsol+U, with a U of 5 eV on Ag. These results are for that crystal, and the structure that is given is the one from which it began. The new cell is 0.3% smaller, and its gap on the k-mesh is 1.39 eV.", "Of the 3.64 that the ions add to the mean permittivity, 1.18 comes from the vibration at 119 cm⁻¹ (kinetic energy 69% Ag and 31% F), 0.69 from that at 424 cm⁻¹ (82% F and 18% Ag) and 0.53 from that at 436 cm⁻¹ (85% F and 15% Ag). The lowest vibration that adds 0.1 or more is at 82 cm⁻¹ (94% Ag), and adds 0.32. The polar vibrations' mean frequency, weighted by what each adds and taken over inverse squares, is 151 cm⁻¹.", "The lowest optical vibration's kinetic energy is 94% Ag, and the highest one's 85% F and 15% Ag.", "With so narrow a gap the electronic permittivity can be far off.", "Whether it has a gap depends on its magnetic state, since it is a metal in at least one other that was tried.", "The structure's symmetry forbids piezoelectricity.", "The remaining notes are on the crystal's structure and ground state.", "The crystal's relaxation began in space group P2_1/c with 6 atoms in the primitive cell, and ended within 0.03 Å of the higher symmetry of space group Cmce.", "Without a U, the gap in r²SCAN of a compound with moments on an open d shell can be several times too narrow."]}, "run_times": {"this_property": ["PBEsol+U single point, 4 runs (6 atoms, spin-polarised): from 11 s (96 k-points) to 13 s (72 k-points, light settings) on 4 vCPUs (Intel Xeon), summing to 49 s.", "PBEsol+U search for the lowest filling of the orbitals, 2 runs (6 atoms, 36 k-points, spin-polarised, light settings): 4 to 5 s each on 4 vCPUs (Intel Xeon).", "PBEsol+U relaxation (6 atoms, 96 k-points, spin-polarised, 8 steps): 2.1 min on 4 vCPUs (Intel Xeon).", "PBEsol+U relaxation (6 atoms, 450 k-points, spin-polarised, 3 steps): 32 s on 16 vCPUs (AMD EPYC).", "PBEsol+U single point with band energies, 2 runs (6 atoms, 450 k-points, spin-polarised): 19 s (bands at 149 k-points) and 23 s (bands at 336 k-points) on 16 vCPUs (AMD EPYC).", "PBEsol+U single point with band energies (6 atoms, 450 k-points, bands at 45 k-points, spin-polarised): 51 s on 4 vCPUs (AMD EPYC).", "PBEsol+U DFPT Γ-point phonons, permittivity and Born charges with their ground state (6 atoms, 200 k-points, 800-point k-mesh for the field's response in a reduced basis, spin-polarised): 4.1 min on 16 vCPUs (Intel Xeon).", "Together these used 1.7 vCPU-hours."]}}